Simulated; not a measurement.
{"formula": "Ag3AuSe2", "space_group": "I4_132", "property": "relaxed structure and formation energy", "method": {"name": "r²SCAN", "program": "dft", "known_error": "On compounds other than oxides and halides in our tests, it missed measured formation enthalpies by 0.06 eV per atom and volumes by 1.6% on average. Its competing phases and elements may have used any of our builds. Put on one zero, their energies agreed within 0.13 meV per atom in nine of ten, but about one magnetic run in fifty ended in another state."}, "notes": ["A learned potential took the relaxation's first steps, and DFT finished it. No distortion of lower symmetry was looked for, except any that an order of spins or orbitals brings, so the crystal may be unstable against one.", "The values with spin–orbit coupling rest on a further run, with no atom moved. All the others leave it out.", "The hull is built from a list of measured and predicted phases of these elements, in the same method. Most of those were relaxed by a learned potential and then loosely by DFT, which in a few left the potential's cell as it was.", "In our tests the cohesive energies of 22 transition metals missed by 0.4 eV per atom on average, and a compound carries its elements' errors in proportion.", "The formation energy is relative to fcc Ag, fcc Au and trigonal Se.", "r²SCAN puts Cu's and Ag's filled d levels too high, so such a compound's gap is typically 0.6 to 1.1 eV too narrow, and can close."], "caution": "Some of these results are doubtful; see the notes after them.", "values": {"formation_energy_eV_per_atom": -0.148, "energy_above_hull_meV_per_atom": 0, "cohesive_energy_eV_per_atom": 3.0, "band_gap_eV": 0.43, "gap_is_direct": true, "least_direct_gap_eV": 0.43, "density_g_per_cm3": 8.92, "volume_Å3_per_atom": 21.06, "magnetic_order": "none", "formation_energy_with_spin_orbit_eV_per_atom": -0.141, "band_gap_with_spin_orbit_eV": 0.45, "least_direct_gap_with_spin_orbit_eV": 0.45, "dimensions_of_bonding": 3, "is_polar": false, "nearest_neighbours_Å": {"Au–Se": 2.48, "Ag–Se": 2.76}, "neighbours": {"Ag": "4 Se (2 at 2.76 and 2 at 2.88 Å), 2 Au at 3.04 Å and 4 Ag (2 at 3.04 and 2 at 3.11 Å)", "Au": "2 Se at 2.48 Å (180° apart) and 6 Ag at 3.04 Å", "Se": "1 Au at 2.48 Å and 6 Ag (3 at 2.76 and 3 at 2.88 Å)"}, "shortest_distances_of_other_pairs_Å": {"Au–Au": 3.55}, "lowest_mixture_of_other_formulas": [{"formula": "Ag2Se", "space_group": "P2_12_12_1", "share_of_atoms": 0.5, "formation_energy_eV_per_atom": -0.132, "structure_is_from": "the Materials Project"}, {"formula": "AgAuSe", "space_group": "C2/m", "share_of_atoms": 0.5, "formation_energy_eV_per_atom": -0.125, "structure_is_from": "Alexandria"}], "energy_above_that_mixture_meV_per_atom": -19}, "measured": ["Measured at an unlisted temperature: a = 9.965 Å (Bindi and Cipriani, The Canadian Mineralogist, 2004; COD 9004898). The relaxed volume is 2.1% larger. In the measured cell, the relaxed fractional coordinates put every atom within 0.14 Å of its measured place. One Au atom's 2 nearest Se in the measured crystal lie at a mean of 2.60 Å, and in the relaxed one the same atoms lie at a mean of 2.48 Å. Either the calculation or the measurement may be at fault, since published coordinates are often much less sure than the cell.", "The measured enthalpy of formation is −0.133 eV per atom, at 298 K, by galvanic cell measurements, taken here to be of the form with space group I4_132 (Osadchii and Echmaeva, American Mineralogist, 2007).", "The measured standard entropy is 48.47 J/(K·mol of atoms), at 298 K, by galvanic cell measurements (Osadchii and Echmaeva, American Mineralogist, 2007).", "A measured enthalpy of formation is usually for about 298 K, and from the elements in their standard states. It includes zero-point motion and the heat that the compound and its elements take up from 0 K, which a calculated formation energy leaves out.", "Measured: band gap 0.9 eV (powder, diffuse reflectance).", "Measured: density 9.1 g/cm³ (fischesserite, X-ray density).", "Measured: density 9.05 g/cm³ (fischesserite, calculated from X-ray cell).", "Measured: formation enthalpy -77 kJ/mol (at 298 K, by galvanic cell measurements).", "Measured: formation enthalpy -77.17 kJ/mol (powder, 298.15 K, EMF of solid-state galvanic cells).", "Measured: formation enthalpy -77.17 kJ/mol, or -0.1333 eV/atom (powder, 298.15 K, EMF of solid-state galvanic cells).", "Measured: volume 20.52 Å³/atom (diffraction)."], "structure": {"cell": {"a": 10.036}, "sites": [["Ag", "24f", 0.3708, 0, 0.25], ["Au", "8a", 0.125, 0.125, 0.125], ["Se", "16e", 0.2675, 0.2675, 0.2675]], "relaxed_in": "r²SCAN", "before_relaxation": {"source": "a measured one from the Crystallography Open Database", "space_group": "I4_132", "cell": {"a": 9.965}, "sites": [["Ag", "24f", 0.3626, 0, 0.25], ["Au", "8a", 0.125, 0.125, 0.125], ["Se", "16e", 0.2756, 0.2756, 0.2756]]}}, "notes_on_the_results": {"notes": ["With a gap as narrow as this crystal's, r²SCAN can put the wrong valley lowest, as it does in Ge.", "Through its 4 Se, Ag shares edges with 4 Ag, and corners with 12 Ag (Ag–Se–Ag 107 to 167°). That count leaves out Au.", "Learned potentials relaxed some other structures of this formula and put them higher, and DFT didn't calculate them. The nearest are in space groups P1 and R-3m, and are estimated to lie about 60 and 135 meV per atom higher.", "The relaxed crystal is itself among the listed phases, one from the Materials Project, and the Materials Project or the COD lists a sample in its space group.", "No moments survive from a start with parallel spins.", "The band gap is direct, at Γ.", "Spin–orbit coupling changes the gap by at most a third, and on average narrows the direct gaps by under a third of the least one, so the bands are taken not to be inverted by it. Its band edges weren't searched for again with spin–orbit coupling, so its gap with that may be too wide."]}, "run_times": {"relaxation_and_ground_state": ["r²SCAN single point (24 atoms, 3×3×3 k-mesh, spin-polarised): 3 s on one H100 GPU.", "r²SCAN single point, 2 runs (24 atoms): 26 s (3×3×3 k-mesh) and 80 s (128 k-points) on 4 vCPUs.", "r²SCAN single point (24 atoms, 5×5×5 k-mesh): 34 s on 16 vCPUs (AMD EPYC).", "r²SCAN relaxation (24 atoms, 32 k-points, 4 steps): 28 s on 4 vCPUs (AMD EPYC 9R45).", "r²SCAN single point with band energies (24 atoms, 4×4×4 k-mesh, bands at 19 k-points): 21 s on 16 vCPUs (AMD EPYC).", "r²SCAN single point with band energies (24 atoms, 4×4×4 k-mesh, bands at 2 k-points): 30 s on 4 vCPUs (AMD EPYC).", "r²SCAN+SOC single point with band energies (24 atoms, 3×3×3 k-mesh, bands at 7 k-points): 35 s on 16 vCPUs (AMD EPYC).", "Together these used 35 vCPU-minutes and 3 s of an H100."]}}